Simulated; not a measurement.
{"formula": "Sr2Cu2FeAlO7", "space_group": "Ima2", "property": "magnetic ground state among collinear orders", "method": {"name": "r²SCAN+U (U = 3 eV on Cu and 2.5 eV on Fe)", "program": "dft", "known_error": "On oxides and halides with a U in our tests, it told rightly whether a magnet has a net moment or is an antiferromagnet in 158 of 184, missed measured ordered moments by 0.3 μB on average, and gave an order to 10 of 11 that really have none. Its competing phases and elements may have used any of our builds. Put on one zero, their energies agreed within 0.13 meV per atom in nine of ten, but about one magnetic run in fifty ended in another state."}, "notes": ["The moments are spins alone, and a site's is that within a sphere whose radius is about 0.4 of its atom's shortest bond.", "A label such as O4 counts that element's sites, in the structure's order.", "In our tests on ten oxides and oxychlorides of divalent Cu, the gap in r²SCAN with a U missed measured ones by 0.4 eV on average, and was from 1.0 too narrow to 0.4 too wide.", "Where Cu is beyond divalent, the gap and the moments can be false: r²SCAN with a U gave both to LaCuO₃, whose films are paramagnetic metals (Wang et al., arXiv:2504.07369, 2025)."], "caution": "Some of these results are doubtful; see the notes after them.", "values": {"magnetic_order": "antiferromagnetic", "kind_of_order_is_decided_in_this_method": true, "net_moment_μB_per_formula_unit": 0.0, "site_moments_μB": {"Cu": [0.62, -0.62], "Fe": [3.7, -3.7], "O4": [0.17, -0.17]}, "list_of_orders": [{"order": "the ground state's order (spins opposed in all of the Cu–Cu pairs at 2.78 Å, all of the Fe–Fe pairs at 3.30 Å, all of the Cu–Cu pairs at 3.76 Å, all at 3.78 Å and none of the Cu–Fe pairs at 4.33 Å)", "energy_meV_per_magnetic_atom": -124}, {"order": "spins opposed in none of the Cu–Cu pairs at 2.78 Å, all of the Fe–Fe pairs at 3.30 Å, all of the Cu–Cu pairs at 3.76 Å, all at 3.78 Å and none of the Cu–Fe pairs at 4.33 Å", "energy_meV_per_magnetic_atom": -121}, {"order": "spins opposed in all of the Cu–Cu pairs at 2.78 Å, all of the Fe–Fe pairs at 3.30 Å, all of the Cu–Cu pairs at 3.76 Å, all at 3.78 Å and all of the Cu–Fe pairs at 4.33 Å", "energy_meV_per_magnetic_atom": -121}, {"order": "parallel spins", "energy_meV_per_magnetic_atom": 0}, {"order": "Cu opposed to Fe (spins opposed in none of the Cu–Cu pairs at 2.78 Å, none of the Fe–Fe pairs at 3.30 Å, none of the Cu–Cu pairs at 3.76 Å, none at 3.78 Å and all of the Cu–Fe pairs at 4.33 Å)", "energy_meV_per_magnetic_atom": 1.7}]}, "structure": {"cell": {"a": 22.808, "b": 5.348, "c": 5.278}, "sites": [["Sr", "8c", 0.1482, 0.0121, 0], ["Cu", "8c", 0.0601, 0.5008, 0.0074], ["Fe", "4b", 0.25, 0.565, 0.9564], ["Al", "4a", 0, 0, 0.0065], ["O", "4b", 0.25, 0.6077, 0.5985], ["O", "8c", 0.0536, 0.1784, 0.1858], ["O", "8c", 0.0546, 0.677, 0.331], ["O", "8c", 0.1719, 0.0299, 0.5172]], "relaxed_in": "r²SCAN+U (U = 3 eV on Cu and 2.5 eV on Fe)", "starting_structure": "a calculated one from the Materials Project"}, "ground_state": {"method": "r²SCAN+U", "program": "dft", "energy_above_hull_meV_per_atom": 81}, "notes_on_the_results": {"notes": ["By their coarse meshes of k-points, the list's energies can be several meV off.", "The crystal's relaxation began in space group C2 with 26 atoms in the primitive cell, and ended within 0.03 Å of the higher symmetry of space group Ima2.", "Spins are opposed in all of the Cu–Cu pairs at 2.74 Å and in all of the Fe–Fe pairs at 3.30 Å. The pairs that O bridges at over 140° are Cu–O–Cu at 3.76 Å (146 to 147°), all opposed; and Cu–O–Fe at 4.35 Å (158°), all parallel.", "This is the lowest state found from 23 collinear starts. The list's distances and energies, per Cu or Fe atom, are from rougher runs with fewer k-points, on the structure relaxed from parallel spins. With the two compared states relaxed and with the full k-points, this state lies 129 meV per Cu or Fe atom below parallel spins. In rougher runs, whose k-points may differ, another magnetic order lies only 2.1 meV per Cu or Fe atom above the one that is given, and has a gap in r²SCAN+U that is about 0.3 eV narrower. The list leaves out further states, from −120 up. In the list, the states at 0 and +1.7 are metals.", "The electrons with a U may settle in several states, and this is the lowest that a search found in this cell."]}}